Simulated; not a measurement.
{"formula": "V3Al2N", "space_group": "P4_132", "property": "plasma frequency and Fermi velocity", "method": {"name": "r²SCAN", "program": "The DFT code and BoltzTraP2 26.3.1", "known_error": "In our tests on 28 metals, its plasma frequencies missed the measured ones by 13% in the median and were mostly too high, most of all in the magnets Fe and FeSn, at 1.7 and 2.6 times the measured."}, "notes": ["BoltzTraP2 interpolated the bands from 489 irreducible k-points. The sums over the Fermi surface are at 300 K, without spin–orbit coupling. The plasma frequency is Drude's, unscreened. All electrons are taken to have one mean free path λ, which isn't calculated. Correlations that make electrons heavier are left out."], "values": {"plasma_frequency_eV": 1.47, "rms_fermi_velocity_1e5_m_per_s": 1.66, "resistivity_times_mean_free_path_1e-16_ohm_m2": 40.9}, "structure": {"cell": {"a": 6.588}, "sites": [["V", "12d", 0.125, 0.2068, 0.4568], ["Al", "8c", 0.07, 0.07, 0.07], ["N", "4a", 0.375, 0.375, 0.375]], "relaxed_in": "r²SCAN", "starting_structure": "a calculated one from the Alexandria database"}, "ground_state": {"method": "r²SCAN", "program": "dft", "energy_above_hull_meV_per_atom": 33, "magnetic_order": "none"}, "notes_on_the_results": {"notes": ["On their own k-mesh, these sums have 0.36 states per eV and atom at the Fermi level."]}, "run_times": {"this_property": ["r²SCAN single point with band energies, 9 runs (24 atoms, 256 k-points): from 14 s (bands at 19 k-points) to 74 s (bands at 320 k-points) on 16 vCPUs (AMD EPYC), summing to 6.7 min.", "BoltzTraP2, band interpolation and Boltzmann transport, 5 runs (24 atoms, 9 bands): from 2 s (19 irreducible k-points) to 8 s (489 irreducible k-points) on 4 vCPUs (Intel Xeon), summing to 18 s.", "Together these used 1.8 vCPU-hours."]}}